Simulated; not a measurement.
{"property": "XPS core-level shifts at a defect", "host": "rhombohedral LaAlO₃", "formula": "LaAlO3", "space_group": "R-3c", "defect": "Mg on a site of Al next to Si on a site of Al", "symbol": "Mg_Al–Si_Al(0)", "charge": 0, "series": ["Core-level shifts of Mg in rhombohedral LaAlO₃", "Core-level shifts of Si in rhombohedral LaAlO₃", "Core-level shifts of the host's atoms around a guest on a site of Al next to Si on a site of Al in rhombohedral LaAlO₃"], "method": "Every value is calculated by DFT, and not measured, in the plane-wave PAW program VASP 6.6.1. The cell has 160 sites, on a lattice from r²SCAN in our DFT code, with one mean-value k-point, a cutoff of 410 eV and the PAW files Al_GW, La, Mg_GW, O and Si_GW. The start is the lowest state of this charge in an earlier search of many sites, shapes and spins, in r²SCAN and HSE06. Its relaxation is in the meta-GGA r²SCAN, as a closed shell. That state's bonds, charges and core levels are used to choose at most three atoms, within 5.5 Å of the defect. On that structure, r²SCAN, the screened hybrid HSE06 and the GGA PBEsol give each one's binding energy as the difference of two total energies (ΔSCF), without and with a whole core hole. Its electron leaves the cell, the valence electrons relax, and the atoms and the other core electrons are held. The hole has no spin, and there is no spin–orbit coupling. Such an energy holds a constant of the PAW file, so only its shift is given, from a reference in the same supercell. Our own code aligns each cell with the perfect one by its far atoms' core levels, and takes out the potential of a charged defect's images, as Kumagai and Oba's point charges (Phys. Rev. B 89, 195205) in the crystal's calculated static permittivity. Bader charges are from critic2, with the smooth valence density summed in the whole density's basins, so they can differ from all-electron ones. The warm-ups start from neutral atoms' density, which in a charged cell draws a harmless warning from VASP's mixer (BRMIX).", "definitions": "A positive shift is to a higher binding energy. It's that between two peaks of one sample, with one Fermi level, in the limit of few defects. A defect that moves the Fermi level also moves all the peaks together, which isn't counted. A charged defect's own potential is counted, with no screening by free carriers or by a nearby defect of the other sign. The initial-state part is from the Kohn–Sham core level in the ground state, and the screening part is the rest, which is negative where the electrons screen the hole better than at the reference. The final state is the one that an SCF with a closed shell reached, and there are no satellites, widths or intensities. Few atoms lie beside a dilute defect, so a shift doesn't show that its peak could be seen. A small v is a vacancy.", "lab_check": "This method missed its lab check, whose mark was a mean miss of 25%. On 36 shifts of a host's atom with one or two known bonds changed, r²SCAN's mean miss was 0.63 eV, or 56% of the measured shifts' mean size (59% in HSE06 and 52% in PBEsol). Of the 34 that were measured at 0.3 eV or more, it gave 33 the right sign and 1 almost no shift, but it gave the smaller shift of Si–H in silicon the wrong sign. All are lines of O, C, Si, Ge or As, so no metal's line was checked, and none was measured at a lone defect in a bulk crystal. They are of the same bond at a surface, at an interface or in a film, where its strain, screening and charge differ. Our shift was too large in 13 of the 14 where our defect was charged (mostly O–H), and too small in 15 of the 22 where it was neutral. On 6 shifts between two forms of a guest, mostly in heavily doped or implanted samples, r²SCAN's mean miss was 2.55 eV (89%), with every sign right. Most of that miss is from two shifts in SiO₂ between forms of opposite charge, which it made about 2.5 times too large.", "known_error": "In our tests in r²SCAN, a cell about twice as large moved 35 shifts at 16 charged defects by a mean 0.02 eV (1.5% of their mean size) and at most 0.08, and 12 shifts at 6 neutral ones by a mean 0.04 eV (6%) and at most 0.15, at a deep defect in silicon. A cutoff of 600 eV with harder PAW files for the light elements moved 20 shifts by a mean 0.01 eV (0.7%). Like atoms' core levels in the perfect cells differ by up to 0.04 eV, and mostly by under 0.01, so a shift of under 0.1 eV means little. Searching 61 defects again, with three times the random moves, found a lower state at 7 of their 183 stable charges (4%).", "notes": ["In our test on one pair of gas molecules, the frozen core of this PAW file for Mg made the Mg 2p shift 13% larger than all-electron ΔSCF's in PySCF.", "In our tests on a few gas molecules, the frozen core of this PAW file for Si made Si 2p shifts about 10% larger than all-electron ΔSCF's in PySCF with bonds to F or Cl, and about 20% with bonds to O."], "lines": [{"line": "Mg 2p", "atom": "Mg1", "which": "the defect's own Mg", "neighbours_in_r²SCAN": "6 O at 1.99 to 2.06 Å", "Bader_charge_in_r²SCAN_e": 1.66, "against": "the line of Mg_Al(-1) in the same crystal", "shift_eV": {"r²SCAN": 0.26, "HSE06": 0.27, "PBEsol": 0.26}, "agreement_between_methods": "The three methods agree on the sign. They span 0.01 eV, or 4% of their mean size.", "parts_in_r²SCAN_eV": {"initial_state": 0.25, "screening": 0.01}, "alignment_and_images_included_in_r²SCAN_eV": 0.15, "reference_sites_in_r²SCAN": [{"neighbours": "6 O at 2.00 Å", "Bader_charge_e": 1.66}]}, {"line": "Si 2p", "atom": "Si2", "which": "the defect's own Si", "neighbours_in_r²SCAN": "6 O at 1.75 to 1.83 Å", "Bader_charge_in_r²SCAN_e": 3.22, "against": "the line of Si_Al(+1) in the same crystal", "shift_eV": {"r²SCAN": -0.21, "HSE06": -0.21, "PBEsol": -0.2}, "agreement_between_methods": "The three methods agree on the sign. They span 0.01 eV, or 5% of their mean size.", "parts_in_r²SCAN_eV": {"initial_state": -0.22, "screening": 0.01}, "alignment_and_images_included_in_r²SCAN_eV": -0.13, "reference_sites_in_r²SCAN": [{"neighbours": "6 O at 1.81 Å", "Bader_charge_e": 3.22}]}, {"line": "O 1s", "atom": "O3", "which": "the O whose bonds the defect changes most, or one of several such, which is on or near a site of its own, 1.7 Å from the nearest part of the defect", "neighbours_in_r²SCAN": "1 Si at 1.75 Å, 1 Mg at 2.06 Å and 4 La at 2.53 to 2.86 Å", "Bader_charge_in_r²SCAN_e": -1.54, "against": "the line of O in the perfect crystal", "shift_eV": {"r²SCAN": 0.18, "HSE06": 0.18, "PBEsol": 0.17}, "agreement_between_methods": "The three methods agree on the sign. They span 0.01 eV, or 6% of their mean size.", "parts_in_r²SCAN_eV": {"initial_state": 0.13, "screening": 0.05}, "alignment_and_images_included_in_r²SCAN_eV": -0.01, "reference_sites_in_r²SCAN": [{"neighbours": "2 Al at 1.90 Å and 4 La at 2.52 to 2.85 Å", "Bader_charge_e": -1.55}]}], "structure_in_r²SCAN": {"shape": "One Mg lies on a 6-fold site of Al, with 6 O at 1.99 to 2.06 Å. One Si lies on a 6-fold site of Al, with 6 O at 1.75 to 1.83 Å. Those two atoms are 3.79 Å apart.", "largest_force_eV_per_Å": 0.02, "triplet_above_the_closed_shell_at_this_structure_and_k_point_eV": 4.64, "nearest_and_most_shifted_atoms": {"columns": "atom, x, y and z (Å from the defect's middle), Bader charge (e), and initial-state shift (eV; La 3d, Mg 2p, O 1s and Si 2p) from its own site in the perfect crystal, or for one of the defect's own atoms from its reference", "rows": ["Mg1 1.344 0.772 -1.093 +1.66 +0.25", "Si2 -1.344 -0.772 1.093 +3.22 -0.22", "O3 -0.195 0.077 0.084 -1.54 +0.13", "O4 -2.531 -1.646 2.131 -1.57 +0.43", "O5 -1.511 0.708 2.146 -1.56 +0.35", "O6 -2.717 -0.180 0.048 -1.56 +0.36", "O7 -1.181 -2.264 0.050 -1.56 +0.36", "O8 0.024 -1.375 2.145 -1.56 +0.36", "O9 1.146 -0.833 -2.250 -1.51 -0.36", "O10 2.658 -0.210 0.032 -1.51 -0.36", "O11 1.536 2.380 0.064 -1.51 -0.36", "O12 0.027 1.762 -2.210 -1.51 -0.35", "O13 2.848 1.433 -2.240 -1.51 -0.38", "La14 1.374 0.794 2.156 +2.15 +0.02", "La15 1.357 0.782 -4.342 +2.15 +0.03", "La16 1.374 -2.308 -0.028 +2.15 -0.02"]}, "references": {"Mg_Al(-1)": "One Mg lies on a 6-fold site of Al, with 6 O at 2.00 Å.", "Si_Al(+1)": "One Si lies on a 6-fold site of Al, with 6 O at 1.81 Å."}, "primitive_cell_Å": ["-2.6844 1.5498 4.3704", "-2.6844 -1.5498 -4.3704", "0.0000 -3.0997 4.3704"], "supercell_matrix": [[-1, 1, -1], [-1, 1, 3], [3, 1, -1]], "nearest_image_Å": 13.1}, "run_times": ["r²SCAN relaxation in VASP, with core levels and a triplet's single point, 3 runs (160 atoms): 1,240 to 1,784 s each on 16 vCPUs (AMD EPYC).", "r²SCAN relaxation of the perfect cell in VASP, with core levels (160 atoms): 335 s on 16 vCPUs (Intel Xeon).", "r²SCAN single point in VASP, and its Bader charges in critic2, 4 runs (160 atoms): 338 to 594 s each on 16 vCPUs (AMD EPYC, Intel Xeon).", "r²SCAN single points without a core hole and with each, in VASP, from a semilocal warm-up, 4 runs (160 atoms): 681 to 3,319 s each on 16 vCPUs (AMD EPYC, Intel Xeon).", "HSE06 single point without a core hole, in VASP, from a semilocal warm-up, 4 runs (160 atoms): 1,939 to 2,598 s each on 16 vCPUs (AMD EPYC, Intel Xeon).", "HSE06 single point with a core hole, in VASP, from a semilocal warm-up, 6 runs (160 atoms): 1,308 to 2,746 s each on 16 vCPUs (AMD EPYC, Intel Xeon).", "PBEsol single points without a core hole and with each, in VASP, from a semilocal warm-up, 4 runs (160 atoms): 439 to 694 s each on 16 vCPUs (AMD EPYC, Intel Xeon).", "PBEsol single point without a core hole, in VASP, from a semilocal warm-up (160 atoms): 353 s on 16 vCPUs (AMD EPYC)."]}